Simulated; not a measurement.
{"step": "AlF3* → AlF2* + F*", "face": "Mo(110)", "about": "Part of a network of reactions for the thermal atomic layer deposition of Mo on itself. The slab was cut from the crystal at rev-vdW-DF2's lattice (a = 3.149 Å), and is 6.7 Å thick, with its lowest 50% of atoms held. In rev-vdW-DF2's tests of this slab with Cl, CO and an adatom, a finer k-mesh than the energies' moved an energy of adsorption by up to 0.03 eV (1.5%), a wider cell (where the site was the same) by 0.02 eV (0.8%), and more held layers by 0.02 eV (0.9%), where the percentages are of those energies' mean size. ", "method": "Plane-wave PAW DFT in our DFT code. rev-vdW-DF2 made the structures and vibrations, from starts that learned potentials proposed, and r²SCAN+rVV10, optB88-vdW and RPBE are single points on those structures. optB88-vdW is close kin to rev-vdW-DF2, so their agreement shows little, and RPBE has no dispersion, so it binds large fragments too weakly. A star marks what is adsorbed. Each fragment is alone in its cell on a clean face, where a film that grows is crowded and rough. Energies are electronic, with no zero-point energy unless they say so. The slab is Mo64, with its lowest 32 atoms held, in a cell of 1.12 nm² by 22.5 Å, with a dipole correction. Its k-mesh is 2×2 shifted for structures and 3×3 for energies, which are extrapolated from a Gaussian smearing of 0.2 eV. Each energy had a search for lower electronic states. rev-vdW-DF2's also tested for a magnet, and the other methods have spin only where it found one. Wavenumbers are with the slab held still, so by the reduced mass the stretch of a bond to one of its atoms is too low, by up to about half where that atom is much the lighter. Reactants and products are each at their lowest found, and apart, from runs that aren't among those timed here. Free molecules and solids were relaxed in rev-vdW-DF2 too, in cells and meshes of their own, and each method has one cutoff for them and the slab. Atoms count as bonded within 1.22 times the sum of their covalent radii plus 0.1 Å, and hollows of different stacking aren't told apart.", "search": "The learned potential PET-MAD began 18 scans and 40 guesses with the bonds half made, and refined the lowest, which it also tried at 24 other places. Another learned potential climbed from 32 copies of the lowest tops. DFT tried 5 of the lowest paths, and a lower one may exist. Moves between sites and conformers are taken to be faster than the step. One calculator jumped between all these structures, which is the likely cause of any warning on its trajectory's energy.", "known_errors": ["Against 15 barriers of small molecules on Ru, Rh, Ir and NiAl, derived from measurements (three are those of functionals that match molecular beams, one of them RPBE), the mean absolute error was 0.41 eV (46% of the mean size) in rev-vdW-DF2, 0.50 (55%) in r²SCAN+rVV10, 0.35 (39%) in optB88-vdW and 0.16 (18%) in RPBE. On average rev-vdW-DF2 put the 7 from the gas 0.56 eV (77%) too low, the 5 splittings on the surface 0.29 eV (31%) too low and the 3 recombinations 0.28 eV (22%) too high. In rev-vdW-DF2, 29 differences between them of over 0.2 eV (0.87 on average) were 58% off, and 86% had the right sign. So rev-vdW-DF2 missed our pass mark (0.2 eV and 25%, with differences under 50% off and 85% right in sign). RPBE met it. Trends between faces are barely tested. No measured case had a halogen, a precursor or a large ligand, or was on Mo or a silicide.", "In all 26 whole reactions that were checked against tabulated enthalpies (of metal halides, carbonyls and RuO₄), all four methods put the way from the gaseous precursor to the film too far uphill, by a mean 1.6 to 1.9 eV a molecule (47% to 57% of the mean size). Their spread doesn't show this error, and how it's shared among the steps is unknown.", "A random 162 steps were searched again on PET-MAD alone, about three times as hard and from another seed. In rev-vdW-DF2 its top was over 0.1 eV lower (about 14% of a typical barrier) in 24, and that much higher in 11. Only 10 of the lower ones were converged saddles that lead to the products, and those were at most 0.5 eV lower.", "As a test of the program alone, VASP made r²SCAN+rVV10 single points on the same structures for 1099 steps of smaller fragments without spin. Its barriers differed from our DFT code's by a mean 0.004 eV (0.6% of their mean size), and by at most 0.03."], "outcome": "The top is a saddle that was converged on DFT's forces, with a negative curvature along its mode. DFT relaxations from its two sides gave the structures before and after it. Those could stop at 0.05 eV/Å, so either may be a shelf and no true minimum.", "top_above_the_reactants_eV": {"rev-vdW-DF2": 0.51, "r²SCAN+rVV10": 0.54, "optB88-vdW": 0.53, "RPBE": 0.56, "range": "0.05 eV, 9% of their mean size (0.03 eV without RPBE)"}, "top_above_the_free_molecule_eV": {"rev-vdW-DF2": -1.42, "r²SCAN+rVV10": -1.74, "optB88-vdW": -1.45, "RPBE": -0.73, "range": "1.01 eV, 76% of their mean size (0.32 eV without RPBE)", "signs": "agree"}, "reaction_energy_eV": {"rev-vdW-DF2": 0.43, "r²SCAN+rVV10": 0.45, "optB88-vdW": 0.46, "RPBE": 0.48, "range": "0.05 eV, 11% of their mean size (0.03 eV without RPBE)", "signs": "agree"}, "rates": {"about": "By transition-state theory, at kT/h over the highest in free energy of the top and the two sides, with no tunnelling, diffusion or count of equivalent paths. Where two fragments meet, a constant is per site, and is to be multiplied by both coverages. The adsorbate's atoms vibrate harmonically on a rigid slab, with imaginary modes and those under 50 cm⁻¹ raised to that, which understates the entropy of what is loosely bound.", "°C": [200, 300, 400], "forward": {"rev-vdW-DF2_zero_point_change_to_the_top_eV": -0.03, "rev-vdW-DF2_prefactor_over_the_top_at_300_°C_per_s": "7.6e+12", "log10_rate_constant_per_s": {"rev-vdW-DF2": [7.7, 8.6, 9.3], "r²SCAN+rVV10": [7.4, 8.4, 9.1], "optB88-vdW": [7.5, 8.5, 9.2], "RPBE": [7.1, 8.2, 8.9], "range": [0.6, 0.4, 0.4], "range_without_RPBE": [0.3, 0.2, 0.2]}}, "backward": {"rev-vdW-DF2_zero_point_change_to_the_top_eV": 0.0, "rev-vdW-DF2_prefactor_over_the_top_at_300_°C_per_s": "2.4e+12", "log10_rate_constant_per_s": {"rev-vdW-DF2": [11.5, 11.7, 11.8], "r²SCAN+rVV10": [11.4, 11.6, 11.7], "optB88-vdW": [11.7, 11.8, 11.9], "RPBE": [11.5, 11.7, 11.8], "range": [0.3, 0.2, 0.2], "range_without_RPBE": [0.3, 0.2, 0.2]}}, "from_the_gas": {"about": "Of an ideal gas that is trapped at every collision, and then either leaves or takes this step, on 15 sites a nm².", "collisions_per_site_and_s_at_10_Pa": [8800.0, 8000.0, 7400.0], "log10_chance_per_collision": {"rev-vdW-DF2": [0.0, 0.0, 0.0], "r²SCAN+rVV10": [0.0, 0.0, 0.0], "optB88-vdW": [0.0, 0.0, 0.0], "RPBE": [0.0, 0.0, 0.0], "range": [0.0, 0.0, 0.0], "range_without_RPBE": [0.0, 0.0, 0.0]}}}, "in_rev-vdW-DF2": {"apart": {"AlF3*": "Al to 3 Mo; F to 1 Mo (×2)", "AlF2*": "Al to 4 Mo; F to 1 Mo", "F*": "F to 3 Mo"}, "along_the_path": {"before": {"eV_against_the_top_on_the_structures_mesh": -0.46, "parting_Al1–F3_Å": 1.77, "bonded": "Al to 3 Mo; F to 1 Mo (×2)"}, "top": {"eV_against_the_top_on_the_structures_mesh": 0.0, "parting_Al1–F3_Å": 3.16, "bonded": "Al to 3 Mo; F to 2 Mo; F to 1 Mo"}, "after": {"eV_against_the_top_on_the_structures_mesh": -0.01, "parting_Al1–F3_Å": 3.42, "bonded": "Al to 3 Mo; F to 3 Mo; F to 1 Mo"}}, "at_the_top": {"bonds_to_the_slab_Å": {"Al1–Mo(s)": [2.59, 2.93, 3.21], "F3–Mo(s)": [2.12, 2.23], "F4–Mo(s)": [2.27]}, "own_bonds_Å": {"Al1–F2": 1.66, "Al1–F4": 1.76}, "bader_charge_e": -0.73, "bader_charges_e": {"Al1": 1.73, "F2": -0.87, "F3": -0.73, "F4": -0.86}, "work_function_eV": {"clean": 4.84, "with_it": 5.41}, "d_band_centre_of_the_bonded_atoms_when_clean_eV": -0.21, "largest_move_of_a_slab_atom_Å": 0.11, "wavenumbers_cm-1": "21i 35 77 93 136 161 207 208 311 374 578 823", "structure_Å": "Al1 0.00 0.00 2.35; F2 -0.51 -0.09 3.93; F3 1.17 -2.84 1.59; F4 1.76 0.08 2.31; Mo(s) -0.16 -2.23 0.05; Mo(s) -1.03 0.27 -0.01; Mo(s) 1.78 0.31 0.05; Mo(s) 2.70 -2.36 0.03"}}, "notes": ["No barrier was sought between the gas and its adsorbed state."], "run_times": ["a search for a fragment's poses with the learned potential PET-MAD (68 atoms): 244 s on 16 vCPUs (AMD EPYC).", "a search for a step's saddles with the learned potential PET-MAD (68 atoms): 800 s on 16 vCPUs (AMD EPYC).", "rev-vdW-DF2 search for a saddle and its ends in our DFT code, with the learned potential PET-MAD choosing the steps, 2 runs (68 atoms): 348 to 2,049 s each on 16 vCPUs (AMD EPYC, Intel Xeon).", "rev-vdW-DF2 relaxation of a slab in our DFT code (64 atoms): 29 s on 16 vCPUs (AMD EPYC).", "rev-vdW-DF2 single point on a slab in our DFT code, with a search for lower electronic states, 3 runs (64 to 68 atoms): 19 to 242 s each on 16 vCPUs (AMD EPYC).", "r²SCAN+rVV10 single point on a slab in our DFT code, with a search for lower electronic states, 2 runs (64 to 68 atoms): 123 to 422 s each on 16 vCPUs (AMD EPYC, Intel Xeon).", "optB88-vdW single point on a slab in our DFT code, with a search for lower electronic states, 2 runs (64 to 68 atoms): 37 to 49 s each on 16 vCPUs (AMD EPYC).", "RPBE single point on a slab in our DFT code, with a search for lower electronic states, 2 runs (64 to 68 atoms): 32 to 187 s each on 16 vCPUs (AMD EPYC, Intel Xeon).", "searches for saddles and their ends with a learned potential, and not DFT (68 atoms): 13 s on one shared H100.", "rev-vdW-DF2 force constants of an adsorbate by finite differences in our DFT code (68 atoms): 669 s on 16 vCPUs (Intel Xeon)."]}